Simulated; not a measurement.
{"formula": "CaAlSiN3", "space_group": "Cc", "property": "the gap and the moments in HISS, a hybrid with two range separations", "method": {"name": "a middle-range hybrid, starting from the crystal as relaxed in r²SCAN", "program": "dft", "run_in": "HISS", "in_general": "HISS has exact exchange only at middle range (Lucero et al., 2012). Spin–orbit coupling and zero-point motion are left out. Allowing for those, in our tests it usually beat HSE06 in main-group semiconductors above 1.5 eV (tetrahedral ones mostly within 0.3), copper and silver halides, and wide-gap ionic crystals, though there it stays too narrow. Narrower gaps were too wide, and transition-metal oxides' by up to 3 eV. The DFT code gives the levels and the moments, and our own scripts find the band edges among them.", "caveats": ["The authors of HISS fitted its three parameters partly to the band gaps of a small set of solids, and this crystal may have been among them.", "Al and Si are usually mixed on one site. Here they are ordered, in Cc."]}, "notes": ["The DFT code calculated the crystal as relaxed in r²SCAN, with no atom moved, in HISS, which has exact exchange only at middle range, on PBE: at most 36%, where two electrons are 0.8 Å apart, and none where they meet or are far apart."], "structure": {"cell": {"a": 9.85, "b": 5.648, "c": 5.041, "beta": 90.12}, "sites": [["Ca", "4a", 0, 0.1874, 0], ["Al", "4a", 0.1765, 0.3407, 0.4675], ["Si", "4a", 0.3278, 0.1569, 0.9725], ["N", "4a", -0.0051, 0.2535, 0.5072], ["N", "4a", 0.2164, 0.3604, 0.1046], ["N", "4a", 0.2921, 0.1157, 0.6307]], "relaxed_in": "r²SCAN", "starting_structure": "a guess, made by putting its elements into the structure of NaSi2N3 from the Materials Project"}, "values": {"band_gap_by_HISS_in_eV": 5.44, "excess_of_the_least_direct_gap_over_the_band_gap_by_HISS_in_eV": 0.03}, "notes_on_the_results": {"notes": ["Band gap (HISS): 5.44 eV, indirect, from a point near k = (0, 0, 0.17) to Γ. At their nearest, the two edges' k-points lie 0.21 Å⁻¹ apart. The least direct gap is 5.47 eV, at Γ. r²SCAN's own gap is 3.82 eV, and its least direct gap is 3.84 eV. Here k is in the reciprocal axes of the conventional cell."]}, "run_times": {"this_calculation": ["HISS single point with band energies (12 atoms, 36 k-points, bands at 3 k-points): 43 s on 16 vCPUs (Intel Xeon)."]}}